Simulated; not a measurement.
{"formula": "Sr6Ca2La", "space_group": "P-1", "property": "magnetic ground state among collinear orders", "method": {"name": "r²SCAN", "program": "dft", "known_error": "On metals with no moment on V to Ni or in an f shell in our tests, it told rightly whether a magnet has a net moment or is an antiferromagnet in 4 of 7, gave moments to 7 of 18 that have no magnetic order, and made weak magnets' moments several times too large. Its competing phases and elements may have used any of our builds. Put on one zero, their energies agreed within 0.13 meV per atom in nine of ten, but about one magnetic run in fifty ended in another state."}, "notes": ["The moments are spins alone, and a site's is that within a sphere whose radius is about 0.4 of its atom's shortest bond.", "A label such as Sr3 counts that element's sites, in the structure's order.", "The polarisation is averaged over about 0.1 eV.", "r²SCAN can give a metal moments that are too large, or that the real one lacks, and can choose the wrong order."], "caution": "Some of these results are doubtful; see the notes after them.", "values": {"magnetic_order": "ferromagnetic", "kind_of_order_is_decided_in_this_method": false, "net_moment_μB_per_formula_unit": 0.23, "magnetisation_T": 0.006, "site_moments_μB": {"Sr3": 0.05, "Sr4": 0.04, "Ca1": 0.06, "Ca2": 0.06, "La": 0.29}, "spin_polarisation_at_fermi_level_percent": 38, "list_of_orders_from_another_structure_or_filling": [{"order": "spins opposed in half of the La–La pairs at 6.47 Å and 1/4 at 10.30 Å", "energy_meV_per_magnetic_atom": -20}, {"order": "parallel spins (0.4 μB on La)", "energy_meV_per_magnetic_atom": 0}, {"order": "spins opposed in all of the La–La pairs at 6.47 Å and half at 10.30 Å", "energy_meV_per_magnetic_atom": 39}, {"order": "spins opposed in none of the La–La pairs at 6.47 Å and all at 10.30 Å", "energy_meV_per_magnetic_atom": 121}]}, "structure": {"cell": {"a": 7.982, "b": 10.696, "c": 12.49, "alpha": 112.48, "beta": 105.44, "gamma": 97.52}, "sites": [["Sr", "2i", 0.0492, 0.3089, 0.2788], ["Sr", "2i", 0.0646, 0.3062, 0.94], ["Sr", "2i", 0.2704, 0.0273, 0.3935], ["Sr", "2i", 0.2849, 0.0258, 0.0545], ["Sr", "2i", 0.3807, 0.6432, 0.6117], ["Sr", "2i", 0.4011, 0.6414, 0.276], ["Ca", "2i", 0.057, 0.2996, 0.6102], ["Ca", "2i", 0.3909, 0.6394, 0.9471], ["La", "2i", 0.2767, 0.03, 0.7196]], "relaxed_in": "r²SCAN", "starting_structure": "a calculated one from the Alexandria database"}, "ground_state": {"method": "r²SCAN", "program": "dft", "energy_above_hull_meV_per_atom": 37}, "notes_on_the_results": {"notes": ["Opposed spins lay about as low or lower in the rougher runs, and that order may not have been relaxed in the structure by which parallel spins then gained, so the kind of order isn't decided.", "By their coarse meshes of k-points, the list's energies can be several meV off.", "The crystal's relaxation began in space group Fmmm with 9 atoms in the primitive cell, and didn't keep that symmetry.", "This is the lowest state found from seven collinear starts. The list's distances and energies, per La, are from rougher runs with fewer k-points, on the structure to which parallel spins first relaxed. With the two compared states relaxed and with the full k-points, none of them lies lower. The list leaves out the state without moments, which lies at +146.", "Parallel spins gain 281 meV per La by a distortion that changes the crystal's symmetry, to which an opposed order led.", "The list is from before parallel spins gained 281 meV per La, so its differences hold much of that gain, and aren't couplings of the spins."]}}